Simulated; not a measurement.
{"formula": "KBeF3", "space_group": "P2_12_12_1", "property": "phonon spectrum", "method": {"name": "harmonic phonons by finite displacements in r²SCAN", "program": "The DFT code for the forces and phonopy 4.13 for the dynamical matrices, with our own scripts for the force constants, their interpolation and the sums", "known_error": "In our tests of r²SCAN on insulators without moments, the highest optical frequency at Γ, without any longitudinal shift, was typically 1.3% from the measured one (91 crystals) and the entropy at 298 K 1.2% (62), with nine in ten within about 6 and 4%, but one soft polar mode was 30% too low. Those tests had phonopy's usual interpolation, and not this one, which hasn't been tested against measurement. It's least sure for the softest sound waves, which it can make too stiff or too soft, and so for the displacements, above all in layers, chains or molecules."}, "notes": ["The force constants are from frozen waves at 8 distinct wavevectors, on a superlattice that is at least 8 Å across.", "The LO–TO splitting is from Born charges and ε∞ found by perturbation theory with r²SCAN.", "The optical frequencies at Γ are without the shift of the longitudinal modes.", "On a superlattice under 10 Å across the displacements may be off by 5% or more, since it has few of the long waves on which they rest.", "The sums over the modes are given whether or not the crystal survives to each temperature, and leave out anharmonicity and thermal expansion.", "An instability between the calculated wavevectors could be missed, as could a weak one to a uniform strain.", "The Debye temperature is that of a Debye spectrum with the same mean frequency, and can lie far from the usual one, which rests on the sound waves.", "Wavevectors q are in the reciprocal axes of the conventional cell.", "The remaining notes are on the crystal's structure and ground state.", "The gap of a halide in r²SCAN is typically 25 to 35% too narrow, by our tests."], "structure": {"cell": {"a": 4.463, "b": 5.442, "c": 11.956}, "sites": [["K", "4a", 0.2252, 0.1843, 0.3593], ["Be", "4a", 0.1607, 0.7976, 0.5711], ["F", "4a", 0.1892, 0.2834, 0.9558], ["F", "4a", 0.2318, 0.6146, 0.6621], ["F", "4a", 0.2346, 0.0641, 0.5939]], "relaxed_in": "r²SCAN", "starting_structure": "a calculated one from the Materials Project"}, "values": {"has_imaginary_modes": false, "highest_frequency_cm-1": 1029, "optical_frequencies_at_gamma_cm-1": [33, 41, 49, 66, 69, 79, 95, 101, 105, 107, 110, 115, 116, 125, 128, 136, 139, 148, 153, 164, 168, 181, 190, 191, 193, 218, 220, 272, 274, 288, 296, 296, 298, 315, 318, 401, 404, 432, 433, 434, 434, 461, 464, 606, 607, 626, 626, 731, 733, 798, 852, 854, 869, 931, 943, 948, 959], "highest_longitudinal_frequency_at_gamma_cm-1": 1029, "frequencies_at_zone_boundary_cm-1": {"q = (0, 0, 1/2)": [25, 25, 27, 27, 42, 42, 79, 79, 81, 81, 103, 103, 109, 109, 113, 113, 125, 125, 145, 145, 154, 154, 171, 171, 190, 190, 195, 195, 219, 219, 273, 273, 291, 291, 303, 303, 317, 317, 403, 403, 432, 432, 434, 434, 462, 462, 606, 606, 626, 626, 733, 733, 853, 853, 870, 870, 936, 936, 966, 966], "q = (1/2, 0, 1/2)": [52, 52, 57, 57, 83, 83, 85, 85, 95, 95, 105, 105, 112, 112, 115, 115, 142, 142, 146, 146, 153, 153, 158, 158, 211, 211, 211, 211, 235, 235, 241, 241, 310, 310, 314, 314, 360, 360, 361, 361, 371, 371, 372, 372, 556, 556, 556, 556, 713, 713, 723, 723, 860, 860, 871, 871, 940, 940, 941, 941], "q = (1/2, 1/2, 0)": [52, 52, 66, 66, 79, 79, 79, 79, 87, 87, 97, 97, 118, 118, 120, 120, 144, 144, 145, 145, 154, 154, 162, 162, 207, 207, 208, 208, 242, 242, 242, 242, 308, 308, 310, 310, 356, 356, 359, 359, 374, 374, 377, 377, 553, 553, 555, 555, 707, 707, 708, 708, 860, 860, 861, 861, 955, 955, 958, 958], "q = (1/2, 0, 0)": [53, 53, 58, 58, 81, 81, 85, 85, 96, 96, 108, 108, 108, 108, 115, 115, 137, 137, 144, 144, 153, 153, 167, 167, 207, 207, 213, 213, 234, 234, 241, 241, 310, 310, 315, 315, 358, 358, 362, 362, 371, 371, 373, 373, 555, 555, 557, 557, 710, 710, 728, 728, 858, 858, 872, 872, 938, 938, 942, 942], "q = (0, 1/2, 0)": [53, 53, 59, 59, 71, 71, 85, 85, 87, 87, 95, 95, 103, 103, 118, 118, 132, 132, 142, 142, 149, 149, 176, 176, 187, 187, 189, 189, 217, 217, 277, 277, 286, 286, 298, 298, 315, 315, 403, 403, 432, 432, 432, 432, 462, 462, 606, 606, 626, 626, 731, 731, 809, 809, 855, 855, 954, 954, 1011, 1011], "q = (0, 1/2, 1/2)": [55, 55, 55, 55, 74, 74, 82, 82, 87, 87, 97, 97, 110, 110, 111, 111, 132, 132, 143, 143, 152, 152, 171, 171, 187, 187, 192, 192, 217, 217, 277, 277, 287, 287, 297, 297, 314, 314, 403, 403, 432, 432, 433, 433, 462, 462, 606, 606, 626, 626, 731, 731, 809, 809, 855, 855, 953, 953, 1012, 1012], "q = (1/2, 1/2, 1/2)": [56, 56, 56, 56, 80, 80, 80, 80, 94, 94, 94, 94, 119, 119, 119, 119, 144, 144, 144, 144, 157, 157, 157, 157, 208, 208, 208, 208, 242, 242, 242, 242, 309, 309, 309, 309, 358, 358, 358, 358, 376, 376, 376, 376, 554, 554, 554, 554, 708, 708, 708, 708, 860, 860, 860, 860, 956, 956, 956, 956]}, "dispersion_cm-1": {"(ζ, 0, 0)": {"ζ = 0": [0, 0, 0, 33, 41, 49, 66, 69, 79, 95, 101, 105, 108, 110, 115, 119, 125, 128, 137, 139, 153, 164, 168, 176, 181, 190, 191, 200, 218, 220, 272, 276, 288, 296, 298, 300, 315, 319, 401, 404, 432, 433, 434, 447, 461, 466, 606, 607, 626, 730, 731, 733, 798, 852, 869, 873, 931, 943, 948, 959], "ζ = 1/4*": [43, 46, 54, 58, 64, 71, 72, 81, 85, 90, 97, 101, 104, 122, 123, 125, 129, 129, 137, 138, 154, 156, 170, 175, 185, 189, 201, 209, 223, 230, 258, 260, 288, 296, 303, 307, 339, 341, 391, 392, 394, 399, 400, 402, 508, 512, 590, 591, 670, 727, 727, 735, 824, 860, 865, 874, 933, 942, 945, 949], "ζ = 1/2": [53, 53, 58, 58, 81, 81, 85, 85, 96, 96, 108, 108, 108, 108, 115, 115, 137, 137, 144, 144, 153, 153, 167, 167, 207, 207, 213, 213, 234, 234, 241, 241, 310, 310, 315, 315, 358, 358, 362, 362, 371, 371, 373, 373, 555, 555, 557, 557, 710, 710, 728, 728, 858, 858, 872, 872, 938, 938, 942, 942]}, "(0, ζ, 0)": {"ζ = 0": [0, 0, 0, 33, 41, 54, 66, 69, 79, 95, 101, 106, 107, 110, 116, 116, 128, 136, 139, 139, 148, 153, 164, 181, 190, 191, 193, 206, 220, 220, 272, 274, 288, 296, 296, 300, 315, 318, 403, 404, 432, 433, 434, 434, 461, 464, 606, 607, 626, 626, 731, 733, 798, 852, 854, 890, 931, 943, 948, 1029], "ζ = 1/4*": [29, 43, 46, 53, 60, 65, 66, 76, 86, 92, 92, 101, 102, 108, 121, 123, 126, 135, 136, 143, 148, 148, 166, 186, 188, 190, 193, 198, 217, 219, 275, 276, 287, 291, 297, 300, 314, 316, 403, 404, 432, 432, 433, 433, 461, 462, 606, 606, 626, 626, 731, 732, 798, 843, 854, 861, 945, 947, 980, 1025], "ζ = 1/2": [53, 53, 59, 59, 71, 71, 85, 85, 87, 87, 95, 95, 103, 103, 118, 118, 132, 132, 142, 142, 149, 149, 176, 176, 187, 187, 189, 189, 217, 217, 277, 277, 286, 286, 298, 298, 315, 315, 403, 403, 432, 432, 432, 432, 462, 462, 606, 606, 626, 626, 731, 731, 809, 809, 855, 855, 954, 954, 1011, 1011]}, "(0, 0, ζ)": {"ζ = 0": [0, 0, 0, 40, 41, 49, 66, 69, 93, 95, 105, 106, 107, 110, 115, 116, 125, 128, 136, 142, 148, 153, 168, 181, 189, 190, 193, 196, 218, 221, 272, 274, 288, 296, 298, 307, 315, 318, 401, 404, 432, 433, 434, 434, 461, 464, 606, 607, 626, 626, 731, 734, 852, 854, 869, 871, 931, 943, 959, 971], "ζ = 1/4*": [13, 14, 23, 36, 37, 48, 69, 72, 89, 94, 98, 106, 107, 111, 114, 115, 123, 127, 143, 143, 150, 154, 168, 178, 190, 190, 194, 196, 218, 221, 273, 274, 288, 294, 300, 306, 316, 318, 402, 403, 432, 432, 434, 434, 461, 464, 606, 607, 626, 626, 732, 734, 852, 854, 869, 871, 933, 941, 962, 970], "ζ = 1/2": [25, 25, 27, 27, 42, 42, 79, 79, 81, 81, 103, 103, 109, 109, 113, 113, 125, 125, 145, 145, 154, 154, 171, 171, 190, 190, 195, 195, 219, 219, 273, 273, 291, 291, 303, 303, 317, 317, 403, 403, 432, 432, 434, 434, 462, 462, 606, 606, 626, 626, 733, 733, 853, 853, 870, 870, 936, 936, 966, 966]}}, "density_of_states": {"bin_width_cm-1": 100, "percent_of_modes": [18, 26, 13, 12, 6, 4, 3, 4, 7, 6, 0]}, "mean_frequency_cm-1": 346, "mean_frequency_by_element_cm-1": {"K": 123, "Be": 720, "F": 296}, "debye_temperature_of_the_mean_frequency_K": 665, "widest_gap_cm-1": 63, "branch_groups": [{"branches": 44, "range_cm-1": [0, 447], "kinetic_energy_percent": {"F": 68, "K": 27}}, {"branches": 4, "range_cm-1": [461, 607], "kinetic_energy_percent": {"F": 91}}, {"branches": 4, "range_cm-1": [626, 735], "kinetic_energy_percent": {"Be": 73, "F": 27}}, {"branches": 4, "range_cm-1": [798, 890], "kinetic_energy_percent": {"Be": 81, "F": 19}}, {"branches": 4, "range_cm-1": [931, 1029], "kinetic_energy_percent": {"Be": 81, "F": 19}}], "zero_point_energy_meV_per_atom": 64.4, "vibrational_free_energy_meV_per_atom": {"50 K": 64, "100 K": 61, "200 K": 47, "298 K": 26, "600 K": -77, "1000 K": -268}, "vibrational_entropy_J_per_K_mol_atoms": {"50 K": 2.9, "100 K": 8.4, "200 K": 17.7, "298 K": 24.7, "600 K": 39.6, "1000 K": 51.6}, "isochoric_heat_capacity_J_per_K_mol_atoms": {"50 K": 5.3, "100 K": 10.6, "200 K": 16.2, "298 K": 19.2, "600 K": 22.9, "1000 K": 24.1}, "isochoric_specific_heat_at_298_K_J_per_g_K": 0.912, "mean_on_site_force_constant_N_per_m": {"K": 41, "Be": 312, "F": 147}, "rms_displacement_along_one_axis_at_298_K_Å": {"K": 0.152, "Be": 0.124, "F": 0.16}, "rms_displacement_along_one_axis_at_0_K_Å": {"K": 0.065, "Be": 0.065, "F": 0.073}, "rms_displacement_by_axis_at_298_K_Å": {"K": {"a": 0.133, "b": 0.151, "c": 0.169}, "Be": {"a": 0.111, "b": 0.128, "c": 0.133}, "F": {"a": 0.136, "b": 0.163, "c": 0.178}}}, "ground_state": {"method": "r²SCAN", "program": "dft", "energy_above_hull_meV_per_atom": 0, "magnetic_order": "none"}, "notes_on_the_results": {"notes": ["For the interpolation, each force constant, apart from the dipoles' part, which is summed by Ewald's method, is shared among its pair's periodic images, with weights that fall as the seventh power of their distance, and the shares are then adjusted to meet Born and Huang's conditions of rotational invariance and zero stress. That leaves the modes at the superlattice's own wavevectors as they were calculated.", "The zone's boundary is listed only where a wave doubles the cell. The softest mode there has 57% of its kinetic energy on F and 34% on K, and moves the atoms mostly along b.", "The dispersion's lines are in the reciprocal axes of the conventional cell, and run from Γ up to the wave that doubles the primitive cell. A point with * is interpolated, which is least sure for the lowest branches, and can make a real mode imaginary, or an imaginary one real. At ζ = 0 the longitudinal modes have their shift for that direction. On a superlattice under 10 Å across, a low mode with * can be off by half or more, as one was in our test of HfVGe."]}, "run_times": {"this_property": ["r²SCAN single point (20 atoms, 64 k-points): 32 s on 4 vCPUs (Intel Xeon).", "r²SCAN single point, 135 runs: from 4 s (20 atoms, 64 k-points) to 35 s (40 atoms, 32 k-points) on 16 vCPUs, summing to 35 min.", "r²SCAN DFPT permittivity and Born charges with their ground state (20 atoms, 40 k-points, further k-points of its own for the field's response): 26 s on 16 vCPUs (Intel Xeon).", "phonopy, phonon spectrum and thermal properties from given force constants (20 atoms): 7 s on 4 vCPUs (Intel Xeon).", "phonopy, phonon spectrum and thermal properties from given force constants (20 atoms): 33 s on 1 vCPU (Intel Xeon).", "phonopy, phonon density of states from given force constants (20 atoms): 7 s on 1 vCPU (Intel Xeon).", "phonopy, phonon dispersion from given force constants (20 atoms): 1 s on 1 vCPU (Intel Xeon).", "Together these used 9.6 vCPU-hours."]}}